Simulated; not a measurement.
{"material": "amorphous Si₈₃Mg₁₀Sr₇ oxide", "family": "silicate glasses and oxynitrides", "design": {"base": "Si", "second": "Mg", "second_percent": 10, "third": "Sr", "third_percent": 7, "fourth": null, "fourth_percent": 0, "nitrogen": 0}, "nominal_atomic_percent": {"Mg": 3.53, "O": 64.66, "Si": 29.33, "Sr": 2.47}, "method": "One cell of this glass, which learned potentials quenched from the melt and DFT then relaxed. One cell's values scatter about the glass's. Springs kept the hot anions from pairing. So fast a quench leaves more disorder than a real glass has, and the composition may really crystallise or unmix. VASP then calculated the cells in r²SCAN+rVV10 at one k-point, without spin. A cell counts as relaxed if no force is over 0.15 eV/Å. A learned potential proposes how the ions follow a strain or a field, and directions in which it slides are pinned. That can leave one cell's modulus a fifth too high. The moduli are Voigt's averages, an upper bound. Neighbours are counted within 1.32 times the cation's usual distance to its three nearest anions, and their means are over the cations. The mean bond length averages each kind of bond's median. The formation energy is from the elements' crystals and molecules, whose runs had their own cutoff and k-meshes, with no correction. The electrons' responses are plain r²SCAN's. The spectrum is of independent electrons on a finer mesh, with the empty bands raised by HSE06's shift. Tauc's line is fitted where α is 30,000 to 200,000 per cm, and no gap is given where it ends well below the cells' lowest transitions. The index is at 633 nm, from ε∞ in a finite field, with that spectrum's dispersion.", "check_against_measurements": {"summary": "Against measurements on dense films and bulk glasses of oxides and oxynitrides, this method's mean error, and its root-mean-square error in a change, were: density 1% low and 5% (45 cases); Young's modulus 18% low and 21% (29 cases); index 1% high and 3% (34 cases); dielectric constant κ 3% low and 37% (76 cases); Tauc gap 13% low and 23% (31 cases, and 1 with no value). Over amorphous materials of all sorts, they were 1% high and 2% for 50 bond lengths, and 1% high and 13% for 53 coordination numbers. No formation energy or thermal conductivity was compared.", "properties": {"density": {"bar": "met", "least_change_taken_as_resolved": "12%"}, "Young's modulus": {"bar": "missed, with an error in a change of 21% (23% among films), against a bar of 11% and 64% for predicting no change", "least_change_taken_as_resolved": "26%"}, "refractive index": {"bar": "missed, with an error in a change of 4.1% among films, against a bar of 3.5% and 19% for predicting no change", "least_change_taken_as_resolved": "7%"}, "dielectric constant κ": {"bar": "missed, with an error in a change of 37% (45% among films), against a bar of 15% and 90% for predicting no change", "least_change_taken_as_resolved": "57%"}, "Tauc gap": {"bar": "missed, with an error in a change of 23%, against a bar of 9% and 39% for predicting no change", "least_change_taken_as_resolved": "26%"}, "mean bond length": {"bar": "missed, with an error in a change of 2.7% among films, against a bar of 2% and 22% for predicting no change", "least_change_taken_as_resolved": "4%"}, "mean coordination number": {"bar": "missed, with an error in a change of 13% (15% among films), against a bar of 10% and 69% for predicting no change", "least_change_taken_as_resolved": "17%"}}}, "atoms_in_the_cell": {"Mg": 3, "O": 64, "Si": 29, "Sr": 3}, "density_g_per_cm3": 2.549, "youngs_modulus_gpa": 55.468, "mean_coordination": 4.257, "mean_bond_length_angstrom": 1.785, "formation_energy_ev_per_atom": -2.986, "bulk_modulus_gpa": 27.929, "shear_modulus_gpa": 23.725, "failures": [], "structure_from_the_learned_potential": {"cubic_cell_side_angstrom": 11.3, "positions_angstrom": {"Mg": [[8.216, 6.342, 2.96], [3.236, 0.744, 8.833], [1.975, 3.241, 7.098]], "O": [[7.553, 6.139, 6.321], [10.716, 11.287, 5.754], [1.818, 3.055, 2.315], [10.81, 7.393, 0.312], [1.235, 9.17, 9.834], [6.336, 7.252, 2.143], [8.883, 1.916, 7.737], [8.237, 0.65, 9.919], [9.46, 7.667, 3.526], [2.004, 2.44, 9.418], [6.762, 6.604, 8.745], [5.942, 8.879, 11.153], [5.403, 1.298, 1.557], [0.094, 6.501, 5.187], [0.772, 5.111, 1.021], [3.069, 1.596, 7.089], [7.364, 11.067, 7.525], [5.573, 4.178, 7.825], [10.106, 2.374, 5.399], [3.238, 2.048, 4.49], [9.722, 0.42, 0.821], [2.022, 6.769, 9.085], [3.887, 10.915, 5.574], [10.262, 10.396, 9.795], [6.529, 6.05, 11.132], [9.068, 6.23, 10.051], [0.019, 8.95, 4.883], [9.032, 5.664, 1.346], [0.962, 3.997, 5.765], [10.727, 1.658, 10.144], [4.095, 5.437, 0.824], [4.212, 8.474, 4.744], [4.971, 6.511, 6.829], [2.894, 0.714, 2.304], [8.467, 4.954, 4.204], [2.012, 7.334, 0.43], [6.184, 2.705, 3.636], [10.555, 2.822, 1.706], [3.095, 4.786, 7.434], [6.424, 10.128, 5.204], [5.096, 3.857, 10.315], [4.058, 10.355, 0.78], [0.711, 7.356, 2.73], [0.854, 1.245, 3.971], [8.91, 9.447, 6.131], [3.699, 8.462, 10.182], [6.244, 3.858, 1.355], [0.107, 4.677, 3.443], [1.09, 0.192, 8.698], [4.527, 10.865, 9.578], [11.245, 9.4, 7.485], [6.659, 8.549, 7.161], [7.533, 4.156, 9.554], [6.364, 1.905, 8.776], [7.324, 3.445, 5.944], [5.404, 1.726, 5.889], [9.463, 4.394, 6.825], [4.951, 10.57, 3.198], [0.054, 2.593, 7.775], [4.904, 4.29, 5.358], [9.694, 0.854, 3.361], [2.456, 5.832, 4.502], [7.971, 2.035, 1.788], [8.249, 8.019, 0.398]], "Si": [[10.927, 7.579, 4.026], [0.276, 10.056, 8.932], [6.694, 7.721, 0.675], [9.323, 6.781, 0.29], [0.69, 6.784, 1.213], [9.937, 2.854, 6.92], [4.551, 4.91, 6.825], [7.711, 1.043, 8.433], [0.416, 3.891, 2.11], [2.195, 1.791, 3.275], [6.451, 2.43, 2.091], [3.874, 1.217, 5.752], [0.604, 1.745, 9.068], [5.439, 4.794, 0.357], [4.87, 9.918, 4.692], [7.583, 5.747, 9.789], [8.268, 4.78, 5.735], [6.14, 3.45, 9.103], [10.5, 9.725, 6.039], [0.994, 5.173, 4.734], [4.593, 9.719, 10.677], [9.503, 1.587, 1.935], [10.684, 1.113, 4.606], [9.706, 0.432, 10.525], [7.364, 9.829, 6.474], [6.512, 6.965, 7.199], [2.196, 7.904, 10.171], [4.356, 0.101, 1.964], [5.979, 3.056, 5.177]], "Sr": [[2.47, 7.339, 6.479], [3.884, 6.891, 2.902], [2.571, 4.746, 10.256]]}}, "structure_relaxed_by_dft": {"cubic_cell_side_angstrom": 11.23, "positions_angstrom": {"Mg": [[8.237, 6.449, 2.929], [3.236, 0.753, 8.776], [1.924, 3.191, 7.088]], "O": [[7.355, 6.142, 6.125], [10.675, 0.029, 5.869], [1.77, 2.938, 2.201], [10.805, 7.395, 0.316], [1.266, 9.093, 9.819], [6.393, 7.179, 2.161], [8.765, 1.988, 7.705], [8.16, 0.632, 9.861], [9.445, 7.846, 3.372], [2.005, 2.375, 9.401], [6.826, 6.579, 8.637], [5.887, 8.839, 11.127], [5.28, 1.254, 1.488], [11.196, 6.539, 5.119], [0.712, 5.05, 1.071], [3.029, 1.539, 7.0], [7.318, 11.04, 7.427], [5.717, 4.17, 7.624], [10.04, 2.411, 5.404], [3.185, 2.113, 4.432], [9.589, 0.358, 0.878], [1.975, 6.693, 8.954], [3.895, 10.866, 5.38], [10.178, 10.278, 9.776], [6.502, 6.047, 11.032], [9.087, 6.19, 9.984], [0.091, 8.978, 4.853], [9.03, 5.675, 1.35], [0.738, 4.18, 6.065], [10.657, 1.599, 10.166], [4.14, 5.305, 0.96], [4.272, 8.355, 4.733], [4.855, 6.515, 6.891], [2.834, 0.58, 2.357], [8.658, 5.103, 4.161], [2.059, 7.157, 0.359], [5.848, 2.946, 3.418], [10.401, 2.764, 1.796], [3.149, 4.593, 7.532], [6.432, 10.081, 5.084], [5.008, 3.968, 10.106], [3.911, 10.317, 0.621], [0.766, 7.31, 2.721], [0.842, 1.254, 4.022], [8.877, 9.379, 6.094], [3.725, 8.327, 10.014], [6.355, 3.691, 1.037], [0.204, 4.508, 3.547], [1.064, 0.155, 8.665], [4.539, 10.733, 9.383], [11.198, 9.269, 7.474], [6.58, 8.546, 7.095], [7.508, 4.126, 9.51], [6.267, 1.898, 8.739], [7.297, 3.472, 5.614], [5.356, 1.803, 5.751], [9.282, 4.432, 6.847], [4.955, 10.352, 3.026], [0.014, 2.548, 7.8], [4.833, 4.413, 5.277], [9.641, 0.744, 3.444], [2.381, 5.778, 4.705], [7.84, 1.882, 2.0], [8.22, 8.001, 0.35]], "Si": [[10.88, 7.645, 3.945], [0.272, 9.947, 8.925], [6.674, 7.682, 0.68], [9.32, 6.782, 0.282], [0.737, 6.728, 1.213], [9.865, 2.92, 6.923], [4.519, 4.897, 6.823], [7.634, 1.06, 8.381], [0.373, 3.816, 2.141], [2.154, 1.738, 3.234], [6.333, 2.39, 1.994], [3.843, 1.224, 5.65], [0.585, 1.696, 9.07], [5.442, 4.759, 0.29], [4.886, 9.813, 4.566], [7.598, 5.721, 9.711], [8.228, 4.829, 5.627], [6.115, 3.47, 8.986], [10.467, 9.675, 6.04], [0.88, 5.185, 4.865], [4.562, 9.623, 10.524], [9.391, 1.49, 2.031], [10.612, 1.112, 4.673], [9.608, 0.384, 10.509], [7.326, 9.794, 6.393], [6.429, 6.964, 7.131], [2.21, 7.796, 10.065], [4.275, 0.013, 1.878], [5.868, 3.143, 5.009]], "Sr": [[2.377, 7.414, 6.5], [4.226, 6.357, 3.304], [2.522, 4.693, 10.225]]}}, "run_times": ["melt and quench on the learned potential PET-MAD-S 1.6 (with VASP's single points, to correct its pressure), 6 runs (99 atoms): 6,305 to 6,768 s each on 4 vCPUs (AMD EPYC).", "r²SCAN+rVV10 relaxation in VASP, 6 runs (99 atoms): 250 to 1,508 s each on 16 vCPUs (AMD EPYC, Intel Xeon).", "r²SCAN response to a field in VASP, 4 runs (99 atoms): 1,379 to 2,294 s each on 16 vCPUs (AMD EPYC).", "r²SCAN response to a field in VASP (again, by damped steps, as the Born charges had missed their sum rule), 2 runs (99 atoms): 2,417 to 2,429 s each on 16 vCPUs (AMD EPYC).", "r²SCAN+rVV10 force constants in VASP, 4 runs (99 atoms): 551 to 899 s each on 16 vCPUs (AMD EPYC).", "r²SCAN+rVV10 elastic constants in VASP, 6 runs (99 atoms): 697 to 1,144 s each on 16 vCPUs (AMD EPYC, Intel Xeon).", "HSE06 levels in VASP, 4 runs (99 atoms): 133 to 307 s each on 16 vCPUs (AMD EPYC).", "r²SCAN optical spectrum in VASP, 4 runs (99 atoms): 466 to 853 s each on 16 vCPUs (AMD EPYC)."]}